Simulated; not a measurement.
{"formula": "Ba2(OH)2IBr", "space_group": "P3m1", "property": "relaxed structure and formation energy", "method": {"name": "r²SCAN", "program": "dft", "known_error": "On oxides and halides in our tests, it missed measured formation enthalpies by 0.07 eV per atom and volumes by 1% on average. Its competing phases and elements may have used any of our builds. Put on one zero, their energies agreed within 0.13 meV per atom in nine of ten, but about one magnetic run in fifty ended in another state."}, "notes": ["A learned potential took the relaxation's first steps, and DFT finished it. No distortion of lower symmetry was looked for, except any that an order of spins or orbitals brings, so the crystal may be unstable against one.", "The values with spin–orbit coupling rest on a further run, with no atom moved. All the others leave it out.", "The hull is built from a list of measured and predicted phases of these elements, in the same method. Most of those were relaxed by a learned potential and then loosely by DFT, which in a few left the potential's cell as it was.", "The formation energy leaves out zero-point energy, which matters with so much hydrogen.", "A label such as Ba1 counts that element's sites, in the structure's order.", "Our list of phases has no other structure of this formula, so none was compared.", "The gap in r²SCAN is typically 20 to 30% too narrow, by our tests.", "With spin–orbit coupling a gap in r²SCAN is usually too narrow, so it needn't be nearer the real one than the gap without."], "structure": {"cell": {"a": 4.507, "c": 11.448}, "sites": [["Ba", "1a", 0, 0, 0], ["Ba", "1b", "1/3", "2/3", 0.4772], ["O", "1c", "2/3", "1/3", 0.4219], ["O", "1c", "2/3", "1/3", 0.9444], ["H", "1c", "2/3", "1/3", 0.3374], ["H", "1c", "2/3", "1/3", 0.8599], ["I", "1a", 0, 0, 0.6893], ["Br", "1b", "1/3", "2/3", 0.1862]], "relaxed_in": "r²SCAN", "before_relaxation": {"source": "a calculated one from the Open Quantum Materials Database", "space_group": "P3m1", "cell": {"a": 4.495, "c": 11.404}, "sites": [["Ba", "1a", 0, 0, 0], ["Ba", "1b", "1/3", "2/3", 0.4815], ["O", "1c", "2/3", "1/3", 0.4249], ["O", "1c", "2/3", "1/3", 0.9387], ["H", "1c", "2/3", "1/3", 0.3391], ["H", "1c", "2/3", "1/3", 0.8526], ["I", "1a", 0, 0, 0.6919], ["Br", "1b", "1/3", "2/3", 0.1883]]}}, "values": {"formation_energy_eV_per_atom": -2.115, "energy_above_hull_meV_per_atom": 29, "cohesive_energy_eV_per_atom": 4.24, "band_gap_eV": 4.22, "gap_is_direct": true, "least_direct_gap_eV": 4.22, "density_g_per_cm3": 4.25, "volume_Å3_per_atom": 25.18, "magnetic_order": "none", "formation_energy_with_spin_orbit_eV_per_atom": -2.111, "band_gap_with_spin_orbit_eV": 3.9, "least_direct_gap_with_spin_orbit_eV": 3.9, "dimensions_of_bonding": 3, "is_polar": true, "nearest_neighbours_Å": {"O–H": 0.97, "Ba–O": 2.68, "H–Br": 3.12, "H–I": 3.25}, "neighbours": {"Ba1": "3 O at 2.68 Å, 3 Br at 3.36 Å and 1 I at 3.56 Å", "Ba2": "3 O at 2.68 Å, 1 Br at 3.33 Å and 3 I at 3.56 Å", "O1 and O2": "1 H at 0.97 Å and 3 Ba at 2.68 Å", "H1": "1 O at 0.97 Å, facing 3 Br at 3.12 Å (O–H···Br 124°, beyond van der Waals contact)", "H2": "1 O at 0.97 Å, facing 3 I at 3.25 Å (O–H···I 127°, beyond van der Waals contact)", "I": "3 H at 3.25 Å (bonded to other atoms) and 4 Ba at 3.56 Å", "Br": "3 H at 3.12 Å (bonded to other atoms) and 4 Ba (1 at 3.33 and 3 at 3.36 Å)"}, "lowest_mixture_of_other_formulas": [{"formula": "Ba(OH)Br", "space_group": "Pnma", "share_of_atoms": 0.5, "formation_energy_eV_per_atom": -2.215, "structure_is_from": "the Materials Project"}, {"formula": "Ba(OH)I", "space_group": "Pnma", "share_of_atoms": 0.5, "formation_energy_eV_per_atom": -2.072, "structure_is_from": "the Materials Project"}], "energy_above_that_mixture_meV_per_atom": 29}, "notes_on_the_results": {"notes": ["Through its 3 O, 1 I and 3 Br, Ba1 shares edges with 6 Ba, and corners with 6 Ba. Through its 3 O, 3 I and 1 Br, Ba2 shares edges with 6 Ba, and corners with 6 Ba.", "The formation energy is relative to bcc Ba, O₂ molecules, H₂ molecules, solid I₂ and solid Br₂.", "No moments survive from a start with parallel spins.", "The band gap is direct, at Γ. The valence bands are as high at A, to within 0.01 eV."]}, "run_times": {"relaxation_and_ground_state": ["The learned potential PET-MAD, first guess at the structure, which DFT may not use (8 atoms): 11 s on 4 vCPUs (AMD EPYC).", "r²SCAN single point, 3 runs (8 atoms): from 7 s (36 k-points) to 13 s (50 k-points, spin-polarised) on 4 vCPUs (Intel Xeon), summing to 31 s.", "r²SCAN relaxation (8 atoms, 50 k-points, 5 steps): 32 s on 4 vCPUs (Intel Xeon).", "r²SCAN single point with band energies, 2 runs (8 atoms, 50 k-points): 6 s (bands at 13 k-points) and 10 s (bands at 52 k-points) on 4 vCPUs (Intel Xeon).", "r²SCAN+SOC single point with band energies (8 atoms, 36 k-points, bands at 7 k-points): 9 s on 4 vCPUs (Intel Xeon).", "r²SCAN+SOC single point with band energies (8 atoms, 36 k-points, with a search for the band edges over many further k-points): 11 s on 16 vCPUs (Intel Xeon).", "Together these used 9.5 vCPU-minutes."]}}